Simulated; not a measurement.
{"formula": "Li4P2S6", "space_group": "P-3m1", "property": "Seebeck coefficient against doping and temperature", "of": {"carriers": "holes"}, "method": {"name": "Boltzmann equation at a constant relaxation time, on r²SCAN's bands with spin–orbit coupling", "program": "The DFT code and BoltzTraP2 26.3.1", "known_error": "In our only tests with gaps over 1 eV in r²SCAN, on three oxides and TiCoSb, whose gaps reach 2.2 eV, it fell short of all 14 measured coefficients, typically by a third. Our checks add no k-points between the lines that a note describes, so a value can occasionally be off by several times what they show, above all where many bands cross near an edge, as in a supercell."}, "notes": ["Each mass is that of one parabolic band with as many holes and the same conductivity or Seebeck coefficient.", "The values without an axis are for grains of all orientations side by side.", "While one sign of carrier conducts, the coefficient depends on how the relaxation time changes with energy, and not on its length. The second set of values has scattering in proportion to the density of states, which in doped crystals missed measurements by more, nearly always falling short, and sometimes had the wrong sign.", "The highest power factor is sought among the dopings of 10¹⁷ to 10²¹ per cm³ that give the coefficient the carriers' own sign, and leave the Fermi level within 0.5 eV of the gap.", "Doping only moves the Fermi level in the static crystal's bands, which is crude at 10²¹ per cm³. Phonon drag and polarons are left out, and whether the crystal can be so doped or so heated isn't calculated.", "The remaining notes are on the crystal's structure and ground state.", "The gap in r²SCAN is typically 20 to 30% too narrow, by our tests."], "caution": "The crystal's structure or ground state is in some doubt; see the notes after the results.", "values": {"net_doping_per_cm3": [1e+18, 1e+19, 1e+20, 1e+21], "seebeck_coefficient_microvolt_per_K": {"300 K": [533, 336, 156, 44], "600 K": [627, 430, 237, 78], "900 K": [682, 483, 288, 110]}, "seebeck_coefficient_with_scattering_by_density_of_states_microvolt_per_K": {"300 K": [475, 280, 108, 0], "600 K": [565, 367, 176, 17], "900 K": [618, 420, 225, 46]}, "seebeck_coefficient_by_axis_microvolt_per_K": {"a": {"300 K": [532, 336, 156, 43], "600 K": [627, 429, 237, 77], "900 K": [680, 482, 287, 108]}, "c": {"300 K": [534, 338, 157, 47], "600 K": [631, 433, 242, 85], "900 K": [689, 491, 296, 122]}}, "conductivity_over_relaxation_time_1e18_per_ohm_m_s": {"300 K": [0.035, 0.35, 3.3, 24], "600 K": [0.03, 0.29, 2.8, 20], "900 K": [0.023, 0.23, 2.2, 16]}, "conductivity_over_relaxation_time_by_axis_1e18_per_ohm_m_s": {"a": {"300 K": [0.045, 0.45, 4.3, 31], "600 K": [0.038, 0.38, 3.7, 26], "900 K": [0.029, 0.29, 2.8, 21]}, "c": {"300 K": [0.014, 0.14, 1.3, 10], "600 K": [0.012, 0.12, 1.2, 8.6], "900 K": [0.0095, 0.095, 0.92, 7.0]}}, "fermi_level_below_the_valence_band_top_eV": {"300 K": [-0.09, -0.03, 0.05, 0.22], "600 K": [-0.25, -0.13, 0.0, 0.19], "900 K": [-0.44, -0.26, -0.07, 0.15]}, "conductivity_mass_in_electron_masses": {"300 K": [0.81, 0.81, 0.85, 1.2], "600 K": [0.95, 0.96, 0.99, 1.4], "900 K": [1.2, 1.2, 1.3, 1.8]}, "seebeck_mass_in_electron_masses": {"300 K": [1.4, 1.4, 1.4, 1.5], "600 K": [1.4, 1.4, 1.4, 1.3], "900 K": [1.4, 1.4, 1.4, 1.4]}, "highest_power_factor_over_relaxation_time_1e10_W_per_m_K2_s": {"300 K": 8.2, "600 K": 19, "900 K": 25}, "doping_at_that_power_factor_per_cm3": {"300 K": 1e+20, "600 K": 3e+20, "900 K": 4e+20}, "seebeck_coefficient_at_that_power_factor_microvolt_per_K": {"300 K": 133, "600 K": 159, "900 K": 177}, "gap_of_these_bands_eV": 3.06}, "structure": {"cell": {"a": 10.541, "c": 6.608}, "sites": [["Li", "6g", 0.3331, 0, 0], ["Li", "6h", 0.3335, 0, 0.5], ["P", "2c", 0, 0, 0.3302], ["P", "2d", "1/3", "2/3", 0.1654], ["P", "2d", "1/3", "2/3", 0.8239], ["S", "6i", 0.1082, 0.8918, 0.7412], ["S", "6i", 0.2253, 0.7747, 0.2392], ["S", "6i", 0.4416, 0.5584, 0.7534]], "relaxed_in": "r²SCAN", "starting_structure": "a calculated one from the Materials Cloud three-dimensional crystals database, as copied in the data set Massive Atomic Diversity"}, "ground_state": {"method": "r²SCAN", "program": "dft", "energy_above_hull_meV_per_atom": 0, "magnetic_order": "none"}, "notes_on_the_results": {"notes": ["The bands have a gap of 3.06 eV, against a gap of 3.06 eV without spin–orbit coupling.", "Within 0.3 eV of their top, the valence bands have maxima at Γ (one valley, shared by 2 bands).", "The sums count the calculated bands' states within 1.2 eV of the band edges, with BoltzTraP2's limit on the Fermi function's argument (fd._FD_XMAX) set to 60. For the second set, our script finds the mean squared velocity at each energy in bins of 0.005 meV, on up to eight randomly shifted k-meshes.", "BoltzTraP2 interpolated the bands from 904 k-points that symmetry leaves distinct, and misses further points near the edges by about 1 meV. The crystal's lattice planes lie up to 9.1 Å apart, so each k-point near a band edge was put on a line of 16 across the zone, at right angles to those planes. As a check, the sums were repeated with lines of half as many, with other random shifts. That changes the given tables of Seebeck coefficients and conductivities by 1% or less, with a coefficient's size taken as at least 86 μV/K and at most 500.", "The remaining notes are on the crystal's structure and ground state.", "Learned potentials relaxed some other structures of this formula and put them higher, and DFT didn't calculate them, so one may still be lower."]}, "run_times": {"this_property": ["r²SCAN+SOC single point with band energies, 3 runs (36 atoms, 18 k-points): from 15 s (bands at 14 k-points) to 1.9 min (bands at 67 k-points) on 16 vCPUs, summing to 3.4 min.", "r²SCAN+SOC single point with band energies, 4 runs (36 atoms, 18 k-points, bands at 200 k-points): 4.0 to 7.0 min each on 16 vCPUs (Intel Xeon), summing to 21 min.", "BoltzTraP2, band interpolation and Boltzmann transport, 2 runs (36 atoms, 25 bands): 15 s (368 irreducible k-points) and 22 s (904 irreducible k-points) on 4 vCPUs (AMD EPYC).", "BoltzTraP2, band interpolation and search for valleys (36 atoms, 25 bands, 110 irreducible k-points): 2 s on 4 vCPUs (AMD EPYC).", "Together these used 6.6 vCPU-hours."]}}